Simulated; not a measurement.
{"formula": "Sr3CaMg4", "space_group": "P4/mmm", "property": "electric field gradients and quadrupole couplings", "method": {"name": "r²SCAN", "program": "dft", "known_error": "In our tests on 74 crystals, 83 quadrupole couplings of various elements lay typically 10% from the measured ones, and within 25% four times in five, though small ones can be far off."}, "notes": ["The gradients are for atoms at rest. Vzz is the tensor's principal value of largest size. A coupling is the size of eQVzz/h, for the isotope's tabulated quadrupole moment Q (Stone, IAEA, INDC(NDS)-0833, 2021). A site's number counts its element's sites in the structure's order."], "caution": "Some of these results are doubtful; see the notes after them.", "structure": {"cell": {"a": 4.125, "c": 16.708}, "sites": [["Sr", "1a", 0, 0, 0], ["Sr", "2g", 0, 0, 0.2578], ["Ca", "1b", 0, 0, 0.5], ["Mg", "2h", 0.5, 0.5, 0.1287], ["Mg", "2h", 0.5, 0.5, 0.39]], "relaxed_in": "r²SCAN", "starting_structure": "a calculated one from the Alexandria database"}, "values": {"sites": {"Sr1": {"Vzz_1e21_V_per_m2": -0.79, "asymmetry": 0.0, "isotope": "87Sr", "quadrupole_coupling_size_MHz": 5.8, "highest_NQR_line_MHz": 0.967}, "Sr2": {"Vzz_1e21_V_per_m2": -0.83, "asymmetry": 0.0, "isotope": "87Sr", "quadrupole_coupling_size_MHz": 6.11, "highest_NQR_line_MHz": 1.02}, "Ca": {"Vzz_1e21_V_per_m2": 0.64, "asymmetry": 0.0, "isotope": "43Ca", "quadrupole_coupling_size_MHz": 0.631, "highest_NQR_line_MHz": 0.135}, "Mg1": {"Vzz_1e21_V_per_m2": -0.01}, "Mg2": {"Vzz_1e21_V_per_m2": -0.12, "asymmetry": 0.0, "Vzz_axis": "along c (towards a neighbouring Mg)", "isotope": "25Mg", "quadrupole_coupling_size_MHz": 0.565, "highest_NQR_line_MHz": 0.169}}}, "ground_state": {"method": "r²SCAN", "program": "dft", "energy_above_hull_meV_per_atom": 38, "magnetic_order": "none"}, "notes_on_the_results": {"notes": ["At Mg1, a coarser mesh of k-points changes the gradient by 65%.", "At Mg2, a coarser mesh of k-points changes the gradient by 12%.", "At Sr1, Sr2 and Ca, a coarser mesh of k-points may change the gradient by up to a quarter, or by 0.04 × 10²¹ V/m² where it is small.", "At Mg1 the asymmetry comes out as 0.00, with Vzz along c, and 25Mg's coupling and highest NQR line as 0.058 and 0.017 MHz. Only Vzz is given as a value, and it shows only that the gradient is near zero, since in a metal so small a one may be mostly the k-mesh's noise."]}, "run_times": {"this_property": ["r²SCAN single point with electric field gradients (8 atoms, 1,452 k-points): 10 s on 16 vCPUs (AMD EPYC).", "r²SCAN single point with electric field gradients (8 atoms, 676 k-points): 20 s on 4 vCPUs (AMD EPYC).", "Together these used 4.0 vCPU-minutes."]}}